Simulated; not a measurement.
{"formula": "Y2O3", "space_group": "P-3m1", "property": "point defect", "of": {"defect": "Y vacancy"}, "method": {"name": "r²SCAN supercell at one k-point, searched from several starting structures in PBEsol, corrected for its size, and set against HSE06's band edges", "program": "VASP 6.6.1, with our DFT code for the band edges and the permittivity, and pydefect 0.10.1 for the correction", "known_error": "This sort of defect wasn't checked systematically, but donors' levels deeper than 0.1 eV were 0.4 eV from measured ones on average, and anion vacancies' 0.6 eV; formation energies were 0.5 eV off for Schottky and Frenkel pairs, nearly all in halides, and a like calculation of neutral oxygen vacancies was 0.8 eV off."}, "notes": ["Charges from +3 to −3 were calculated, in a supercell of 70 atoms whose images lie 9.7 Å apart. There, at one mean-value k-point, away from Γ, VASP relaxed 33 defect structures with PBEsol, and then, with r²SCAN, the best at each charge that the defect held. A relaxation stops, often at its first step in the second functional, once it is predicted to gain under 4 meV more in the first or 8 meV in the second, and that gain is counted. One that runs out of steps may have up to 50 meV left. The size correction (after Kumagai and Oba) uses a static permittivity of 18.7 to 19.1 by axis.", "The remaining notes are on the crystal's structure and ground state.", "The gap in r²SCAN is typically 20 to 30% too narrow, by our tests."], "caution": "Some of these results are doubtful; see the notes after them.", "values": {"host_band_gap_eV": 5.75, "stable_charges": [2, 1, -1, -3], "further_charges_may_be_stable": true, "transition_levels": [{"charges": "+2/+1", "above_valence_band_eV": 0.62, "below_conduction_band_eV": 5.13}, {"charges": "+1/-1", "above_valence_band_eV": 1.37, "below_conduction_band_eV": 4.38}, {"charges": "-1/-3", "above_valence_band_eV": 1.43, "below_conduction_band_eV": 4.31}], "formation_energy_with_fermi_level_at_valence_band_top_eV": {"+2": 2.9, "+1": 3.52, "0": 5.01, "-1": 6.25, "-3": 9.12}, "formation_energy_with_fermi_level_in_mid_gap_eV": 0.5, "growth_for_these_energies": {"favours_the_defect": "most", "chemical_potentials_from_elements_at_0_K_eV": {"Y": -7.89}, "in_equilibrium_with": ["O₂ gas at 1000 K and 1 bar"]}, "opposite_growth": {"chemical_potentials_from_elements_at_0_K_eV": {"Y": 0.0}, "in_equilibrium_with": ["elemental Y"], "adds_to_formation_energy_eV": 7.89}, "unpaired_electrons": {"+2": 1, "+1": 0, "-1": 0, "-3": 0}, "capture_of_a_carrier": {"charge_before": 1, "captures": "electron", "zero_phonon_line_eV": 4.25, "relaxation_energy_eV": 3.49, "mean_phonon_energy_meV": null, "huang_rhys_factor": null, "classical_barrier_to_nonradiative_capture_eV": null, "emission_peak_if_radiative_eV": null, "emission_width_at_300_K_eV": null}}, "structure": {"cell": {"a": 3.656, "c": 5.847}, "sites": [["Y", "2d", "1/3", "2/3", 0.2492], ["O", "1a", 0, 0, 0], ["O", "2d", "1/3", "2/3", 0.6467]], "relaxed_in": "r²SCAN", "starting_structure": "a calculated one from the Open Quantum Materials Database"}, "ground_state": {"method": "r²SCAN", "program": "our DFT code", "energy_above_hull_meV_per_atom": 55, "magnetic_order": "none"}, "notes_on_the_results": {"notes": ["Aligned by the mean electrostatic potential, HSE06's valence-band top lies 0.73 eV below r²SCAN's, and its conduction-band bottom 0.32 eV above r²SCAN's, whose gap is 4.69 eV with the supercell's settings. Unless it is said below, a deep level stays put while those edges move, so its depth changes by that edge's shift.", "The level (+1/−1) takes more than one electron at once (negative U), and there the charge 0 lies 0.13 eV higher. The level (−1/−3) takes more than one electron at once, but there the charge −2 lies 0.02 eV higher with its hole self-trapped (and its self-interaction taken out), so near that a negative U isn't shown.", "At a charge of −3, its 7 nearest O (at first 2.20 to 2.56 Å away) move by up to 0.9 Å outwards. At a charge of −1, one O atom nearby moves 1.3 Å, and then has 1 O at 1.50 Å, while 3 other O atoms move 0.8 to 1.0 Å. At a charge of +1, one O atom nearby moves 2.0 Å, into the empty site, and then has 2 O at 1.47 Å, while one other O atom moves 1.1 Å away from the site. At a charge of +2, with one unpaired electron and 66% of the atoms' spin on two O, one O atom nearby moves 2.1 Å, into the empty site, and then has 2 O at 1.34 to 1.39 Å, while one other O atom moves 1.1 Å away from the site.", "At a charge of +1 the defect can capture an electron from the conduction-band bottom, which frees 4.25 eV. The atoms then rearrange, by 19.2 amu^½ Å in mass-weighted distance, and give 3.49 eV to phonons, so the emission peaks at 0.76 eV. Of that relaxation, 0.36 eV is the correction for the cell's size, mostly for the ions' polarisation beyond it. The motion and its forces are only those within the cell. An atom moves by 1.5 Å or more, so that distance is too long if a like site lies nearer. By the forces that set off that motion, the phonons' mean energy is 47 meV, and so the Huang–Rhys factor is 75. That makes the band 0.95 eV wide at half its height in the cold, and 1.12 eV at 300 K. The two states' parabolas cross 0.04 eV up, which is the classical barrier to capture without light. Any error in HSE06's gap passes into these energies. This capture is at the level (+1/0), 1.50 eV above the valence-band top and 4.25 eV below the conduction-band bottom. That isn't among the levels above, since the state at a charge of 0 misses being stable by 0.13 eV where it comes nearest. In that state, with one unpaired electron and 84% of the atoms' spin on two O, one O atom nearby moves 1.4 Å towards the site, and then has 1 O at 1.37 Å, while 4 other O atoms move 0.8 to 1.0 Å. One pair of parabolas doesn't describe so long a move, so the phonons' energy, the Huang–Rhys factor and the barrier can't be trusted. By these energies so much of what the capture frees goes to phonons that it would hardly give light, so its peak and width are only for information. In our tests in GaN, this method's emission peaks were 0.15 to 0.9 eV too low.", "At a charge of +3 and −1 at least one starting structure didn't settle, or rearranged the whole cell, and is left out. At a charge of −1 or above, the vacancy's holes can bond the anions around it in many ways. So further starting structures brought those anions together, or moved one towards the empty site. The most promising new structures, if any, were also relaxed in r²SCAN, and count where it finds them clearly lower. A still lower one isn't ruled out.", "With the Fermi level at the valence-band top, the formation energy is 7.70 eV at a charge of −2. By these runs that charge is never stable.", "O₂ is taken as no richer than at 1000 K and 1 bar, and all else is at 0 K. With the Fermi level less than 2.71 eV below the conduction-band bottom its energy is below zero, so it would form until it had pushed the Fermi level back.", "The level (+2/+1) lies inside r²SCAN's own valence band, and would leave the gap if it moved with that edge to HSE06's. Only the nearest neighbours are listed, so longer bonds may be left out. HSE06 often makes so wide a gap too narrow, by a few tenths of an eV or, in the widest, by over 2 eV, so levels may lie further from one edge or both than is given, and one just inside the true gap may be missed. The edges' error also passes into the formation energies of charged states, and of those with a shallow or localised carrier.", "The remaining notes are on the crystal's structure and ground state.", "The crystal lies 55 meV per atom above another structure of this formula, a measured one (COD 1513300) in space group Ia-3."]}, "run_times": {"this_property": ["Our DFT code, r²SCAN single point (5 atoms, 196 k-points): 2 s on 4 vCPUs (AMD EPYC 9R45).", "Our DFT code, HSE06 single point with band energies (5 atoms, 100 k-points, bands at 2 k-points): 12 s on 16 vCPUs (AMD EPYC).", "Our DFT code, r²SCAN single point with band energies (5 atoms, 320 k-points, bands at 4 k-points): 6 s on 4 vCPUs (AMD EPYC).", "Our DFT code, r²SCAN DFPT Γ-point phonons, permittivity and Born charges with their ground state (5 atoms, 196 k-points, further k-points of its own for the field's response): 24 s on 4 vCPUs (Intel Xeon Platinum 8175M).", "pydefect, finite-size charge corrections, 46 runs: 2 to 6 s each on 4 vCPUs, summing to 1.9 min.", "Its runs, timed or not, include those on the perfect crystal, and any on an element, but not those behind its hull of competing phases."]}}